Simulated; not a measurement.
{"formula": "Y2Rh3IrGa4", "space_group": "P-4m2", "property": "Bader charges", "method": {"name": "r²SCAN, with Bader's analysis of the density", "program": "our DFT code", "known_error": "In our tests on over 100 crystals, our DFT code's and VASP's mean charges of an element differed by 0.01 e in the median, and by about 0.3 e at most, in perchlorates, where our DFT code's match a calculation with all the electrons."}, "notes": ["Sites are numbered by element in the order of the structure's list, and are given only where an element's atoms differ by 0.05 e or more.", "A Bader charge is not an oxidation state: in a salt it's usually smaller, and in an alloy it also counts how the atoms share the space.", "Our own script averages the atoms' charges, and gives any maximum of the density on a bond between two like atoms of a non-metal or metalloid to those atoms.", "Electrons between the atoms, as in an electride, count as an atom's unless the density has a maximum there.", "The values leave out spin–orbit coupling."], "structure": {"cell": {"a": 4.243, "c": 9.886}, "sites": [["Y", "2g", 0, 0.5, 0.2336], ["Rh", "1a", 0, 0, 0], ["Rh", "2g", 0, 0.5, 0.6266], ["Ir", "1b", 0.5, 0.5, 0], ["Ga", "1c", 0.5, 0.5, 0.5], ["Ga", "1d", 0, 0, 0.5], ["Ga", "2g", 0, 0.5, 0.8717]], "relaxed_in": "r²SCAN", "starting_structure": "a calculated one from the Alexandria database"}, "values": {"mean_charges_e": {"Y": 1.83, "Rh": -1.13, "Ir": -1.31, "Ga": 0.26}, "charges_of_unlike_sites_e": {"Rh1": -0.83, "Rh2": -1.28}, "mean_basin_volumes_Å3": {"Y": 15.6, "Rh": 22.0, "Ir": 22.5, "Ga": 14.6}}, "ground_state": {"method": "r²SCAN", "program": "our DFT code", "energy_above_hull_meV_per_atom": 15, "magnetic_order": "none"}, "run_times": {"this_property": ["Our DFT code, r²SCAN single point with Bader charges (10 atoms, 486 k-points): 51 s on 4 vCPUs (AMD EPYC)."]}}